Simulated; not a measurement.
{"formula": "InGa14Sn", "space_group": "Amm2", "property": "Mössbauer parameters", "of": {"nucleus": "119Sn"}, "method": {"name": "r²SCAN", "program": "dft", "known_error": "In our tests its isomer shifts missed 27 measured ones by 0.12 mm/s on average, and its splittings were typically a quarter off, and too large for tin(II)."}, "notes": ["The parameters are for atoms at rest. Velocities are for the γ ray of 23.87 keV. The splitting has the sign of eQVzz, for the excited level's tabulated quadrupole moment Q of −132 mb (Stone, IAEA, INDC(NDS)-0833, 2021).", "The isomer shift is against CaSnO₃ or SnO₂, from the density at the nucleus by a straight line that is fitted to the measured shifts of 27 sites. How well it ranks similar crystals hasn't been tested.", "Spin–orbit coupling is left out, which can move the gradients at and beside In and Sn. In our tests it moved some heavy elements' by next to nothing, and Bi's in Bi₂Se₃ by over half.", "The remaining notes are on the crystal's structure and ground state.", "r²SCAN puts grey tin, the reference for Sn, about 0.1 eV per atom too far below white tin, the metal (against the real difference in Mehl et al., arXiv:2010.07168). So a metal's formation energy can be about 0.1 eV too high for each Sn atom, as our fit to measured intermetallics also finds, with a wide scatter. That changes its energy above the hull only where elemental Sn is a competing phase."], "values": {"sites": {"Sn": {"isomer_shift_mm_per_s": 2.49, "quadrupole_splitting_mm_per_s": 0.38, "Vzz_1e21_V_per_m2": -4.46, "asymmetry": 0.5, "Vzz_axis": "along c"}}}, "structure": {"cell": {"a": 5.408, "b": 8.309, "c": 14.518}, "sites": [["In", "2a", 0, 0, 0], ["Ga", "2b", 0.5, 0, 0.1622], ["Ga", "2b", 0.5, 0, 0.6699], ["Ga", "4c", 0.2552, 0, 0.3239], ["Ga", "4c", 0.2535, 0, 0.8285], ["Ga", "4d", 0, 0.2513, 0.2544], ["Ga", "4e", 0.5, 0.2498, 0.9206], ["Ga", "8f", 0.2549, 0.2543, 0.0936], ["Sn", "2a", 0, 0, 0.4944]], "relaxed_in": "r²SCAN", "starting_structure": "a calculated one from the Alexandria database"}, "ground_state": {"method": "r²SCAN", "program": "dft", "energy_above_hull_meV_per_atom": 99, "magnetic_order": "none"}, "notes_on_the_results": {"notes": ["At Sn, a coarser mesh of k-points changes the quadrupole splitting by 0.07 mm/s.", "By Löwdin's projections, Sn's valence shell holds 1.38 s and 2.21 p electrons, of which the p orbital along the axis of Vzz holds 0.75 electrons, and the two across it 0.73 each on average. These counts move charge from anions to cations, so they compare only between sites with like neighbours, and to about 0.03 electron. In our tests an imbalance of under 0.2 electron followed the gradient poorly. In a few test crystals an s electron was worth about +3.6 mm/s of shift, and a p electron −0.4."]}, "run_times": {"this_property": ["r²SCAN single point with electric field gradients, 2 runs (16 atoms): 24 s (288 k-points) and 35 s (648 k-points) on 16 vCPUs (Intel Xeon).", "r²SCAN single point (16 atoms, 648 k-points): 1.9 min on 16 vCPUs (Intel Xeon).", "Together these used 46 vCPU-minutes."]}}